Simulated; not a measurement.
{"material": "amorphous SiO₂/largely crystalline HfO₂ with an oxide layer of 50% Po and 50% Ti", "family": "dipole layers between amorphous silica and largely crystalline hafnia", "design": {"dopant": "Po", "codopant": "Ti", "share": 50}, "added_cations_1e14_per_cm2": {"Po": 3.63, "Ti": 3.63}, "method": "Learned potentials made this structure. NEP89 quenched the two films, and PET-MAD relaxed them, and then, with every mass set to 25 u, melted the middle of the stack at 5000 K, held it at 3200 K for 4.5 ps, cooled it to 1400 K in 9 ps and then to 100 K, and relaxed it. r²SCAN at 500 eV (PAW, Γ point, dipole correction) then relaxed it for up to 12 steps, towards 0.12 eV/Å. Atoms tagged 0 stayed where the potentials put them, and those tagged 2 moved as one body. The undoped stacks' and crystalline oxides' values were calculated beforehand in the DFT code, with the same PAW files. A threshold shift is the vacuum step of a blank, which is the same stack with a layer of HfO₂, less this stack's.", "check_against_measurements": "This method missed its check: for six elements, differences between mean shifts were 0.32 V off, where 0.25 was allowed and predicting no change gives 0.44. That supports a large change's direction, and not its size. The other quantities are unchecked. No measured shift was compared for Po. Measured with Ti alone, in other stacks: about +0.25 V for 1 nm of its oxide (Maeng et al., Applied Physics Letters 96, 082905, 2010).", "limits": "There is no silicon channel, gate metal or fixed charge, and the layer was put at the interface by hand. The potentials have no explicit long-range electrostatics. PET-MAD's energies favour large dipoles more than r²SCAN's do, so it probably exaggerates differences between layers. The slab's free faces can set its gap. The melt's height is fixed by an assumed volume for each oxide, which the added thickness mostly repeats.", "note": "This is one small glass. Its step scatters from glass to glass by 0.6 to 1.2 V, depending on the layer, so only the mean of many is a prediction. A state's shares are as the DFT code divides it among the atoms, and another division would give other shares.", "zero_of_the_shifts": "The blank only adds HfO₂ to HfO₂, which should shift nothing, yet its vacuum step lies 0.26 ± 0.05 V from that of the stack with no layer, for an unknown cause. So the zero of these shifts is unsure by about that much, and those from the blank were mostly more negative than the measured ones.", "threshold_shift_of_all_cells_V": {"mean": -0.823, "standard_error": 0.069, "cells": 125, "mean_from_the_stack_with_no_layer": -0.55}, "r2SCAN": {"vacuum_step_hafnia_less_silica_eV": -0.916, "slab_gap_eV": 3.058, "highest_filled_state_shares": {"Si": 0.0, "O": 0.95, "Hf": 0.05, "Po": 0.0, "Ti": 0.0}, "lowest_empty_state_shares": {"Si": 0.01, "O": 0.43, "Hf": 0.04, "Po": 0.38, "Ti": 0.14}, "threshold_shift_V": -0.867, "largest_force_left_eV_per_angstrom": 0.1, "dopants": {"Po": {"effective_coordination_number": 3.62, "oxygen_bond_angstrom": 2.091, "share_of_its_oxygens_on_Si": 0.31, "share_of_its_oxygens_on_Hf": 0.69}, "Ti": {"effective_coordination_number": 4.21, "oxygen_bond_angstrom": 1.863, "share_of_its_oxygens_on_Si": 0.24, "share_of_its_oxygens_on_Hf": 0.71}}, "Si_O_Si_bridges": 43, "oxygens_on_one_Si": 10, "O_O_bonds": 0}, "structure_from_the_learned_potentials": {"cell_angstrom": [10.5, 10.5, 29.0], "elements": "Si Si Si O O Si O Si O O O O O Si O Si O Si O O O Si O O Si O O O O O Si Si Si O Si Si O Si O O O O Si O Si O O O O O Si Si O O O Si Si O O O Si O O Si O O O O O O O O O O Hf O Hf Hf Hf O O Hf O O O O O O Hf Hf O Hf Hf O O Hf Hf O O Hf Hf Hf O O O Hf O Hf O Hf Hf O O O O O Hf O O Hf O O O O O O O O O O Hf O O O O O Hf O O Hf O O O Hf O O O O Po O O O Po O O O Ti O O Po O Po Ti O Ti O O Ti", "tags": "011111111000010101011101111100100011001111100111110000000001000010010111211122221121122112212122121221212111221211121122111121211211222121222221111111111111111111111111", "positions_angstrom": [[6.223, 4.49, 6.468], [5.461, 4.275, 9.292], [9.136, 2.178, 10.838], [3.783, 7.163, 12.868], [6.118, 9.506, 13.443], [2.598, 4.638, 9.821], [1.173, 4.94, 9.078], [9.894, 0.525, 13.041], [0.508, 4.384, 15.91], [4.187, 0.811, 5.818], [7.568, 8.087, 5.919], [6.368, 3.982, 7.996], [7.666, 4.291, 5.72], [3.729, 7.14, 11.253], [9.73, 7.758, 7.401], [5.626, 3.072, 12.141], [4.166, 2.169, 8.012], [8.064, 3.692, 13.483], [9.373, 4.705, 7.655], [8.588, 2.978, 12.117], [2.566, 1.564, 12.508], [3.086, 0.406, 11.502], [4.89, 8.663, 6.273], [8.891, 5.022, 13.917], [6.801, 0.088, 12.448], [6.165, 5.595, 9.861], [7.904, 7.368, 10.392], [4.174, 3.52, 12.678], [3.679, 10.112, 8.111], [10.27, 10.38, 7.128], [7.437, 0.091, 9.378], [9.988, 9.17, 8.142], [6.169, 7.696, 6.728], [6.127, 0.39, 8.293], [6.403, 7.168, 9.813], [2.641, 3.157, 12.306], [9.416, 6.224, 5.371], [9.2, 7.764, 5.866], [9.833, 3.396, 10.042], [2.329, 3.314, 10.714], [3.803, 9.832, 12.43], [0.031, 8.228, 11.091], [1.322, 8.884, 10.327], [8.571, 9.499, 8.819], [10.389, 3.931, 8.667], [5.155, 7.696, 10.698], [8.146, 1.527, 9.719], [5.646, 3.215, 10.505], [2.626, 7.996, 10.475], [8.285, 0.202, 13.168], [9.216, 4.729, 6.024], [3.746, 9.859, 6.491], [6.428, 7.874, 8.352], [5.076, 3.48, 5.863], [2.205, 9.547, 5.951], [0.645, 10.102, 5.795], [0.906, 2.618, 6.125], [0.977, 9.071, 8.762], [0.717, 1.18, 5.323], [3.904, 4.551, 8.847], [3.995, 2.358, 6.392], [5.842, 6.102, 6.43], [2.51, 2.918, 6.0], [4.596, 0.791, 8.774], [4.152, 0.859, 10.33], [0.59, 2.769, 7.745], [10.373, 3.712, 5.449], [1.734, 10.334, 10.854], [10.183, 8.895, 5.1], [3.18, 5.658, 10.937], [6.909, 10.112, 10.862], [1.66, 4.087, 13.207], [9.705, 4.681, 22.078], [6.191, 5.939, 18.262], [7.764, 4.764, 18.546], [8.3, 4.161, 16.703], [0.956, 0.546, 22.371], [6.205, 8.454, 23.468], [2.701, 3.208, 23.47], [6.205, 9.928, 22.079], [4.926, 4.693, 15.919], [9.92, 2.106, 19.771], [6.204, 1.956, 21.885], [0.941, 3.243, 20.136], [8.277, 7.816, 13.06], [4.453, 1.911, 23.843], [0.955, 1.916, 23.843], [6.281, 3.16, 18.15], [6.422, 1.855, 19.756], [9.704, 3.21, 23.47], [2.706, 9.931, 22.085], [9.474, 7.304, 19.667], [6.202, 3.207, 23.47], [7.904, 6.035, 20.242], [0.955, 7.164, 23.844], [9.708, 8.459, 23.472], [7.389, 8.426, 14.837], [2.705, 1.958, 21.885], [0.78, 10.017, 16.343], [4.454, 0.544, 22.37], [4.452, 5.793, 22.364], [8.039, 10.005, 18.186], [6.208, 7.205, 21.881], [4.733, 8.926, 20.343], [7.95, 1.912, 23.841], [1.218, 9.999, 18.331], [10.496, 1.699, 13.965], [2.548, 2.035, 19.698], [7.956, 7.161, 23.837], [0.954, 5.798, 22.367], [5.986, 7.37, 19.784], [0.951, 4.358, 23.897], [0.807, 1.653, 18.141], [0.924, 0.517, 20.23], [9.452, 7.983, 15.483], [4.453, 4.352, 23.891], [9.276, 5.935, 15.778], [7.304, 6.603, 15.762], [9.711, 1.96, 21.887], [2.705, 8.457, 23.47], [9.277, 6.173, 17.962], [7.662, 8.448, 19.452], [2.572, 8.733, 14.744], [8.094, 0.718, 20.173], [7.953, 4.354, 23.893], [8.237, 3.277, 19.804], [9.707, 9.931, 22.083], [9.936, 9.082, 18.694], [3.479, 3.333, 18.562], [6.204, 4.678, 22.078], [5.257, 6.577, 16.578], [2.378, 8.385, 18.81], [4.456, 7.159, 23.837], [2.703, 7.208, 21.883], [9.715, 7.21, 21.884], [6.127, 0.245, 18.527], [7.953, 5.793, 22.366], [0.696, 6.34, 20.142], [2.701, 4.68, 22.082], [7.954, 0.543, 22.37], [4.457, 9.601, 23.895], [7.953, 9.603, 23.896], [0.957, 9.606, 23.9], [4.423, 3.068, 16.818], [3.063, 0.406, 18.329], [4.501, 1.182, 20.247], [3.206, 6.329, 16.998], [4.406, 6.072, 20.219], [9.248, 6.771, 11.768], [0.739, 6.636, 14.807], [5.78, 1.841, 16.054], [6.574, 4.109, 12.958], [2.188, 5.178, 14.939], [10.032, 0.987, 11.469], [6.043, 1.534, 12.473], [5.297, 7.975, 15.135], [0.694, 8.745, 14.976], [0.162, 9.66, 13.513], [2.614, 2.769, 15.758], [2.593, 6.349, 19.08], [7.537, 9.622, 16.367], [0.63, 2.175, 15.952], [4.114, 8.697, 13.82], [8.582, 1.446, 17.587], [4.505, 9.772, 18.846], [8.007, 2.617, 14.693], [5.147, 8.223, 17.981], [7.45, 2.434, 16.428]]}, "structure_after_r2SCAN": {"cell_angstrom": [10.5, 10.5, 29.0], "elements": "Si Si Si O O Si O Si O O O O O Si O Si O Si O O O Si O O Si O O O O O Si Si Si O Si Si O Si O O O O Si O Si O O O O O Si Si O O O Si Si O O O Si O O Si O O O O O O O O O O Hf O Hf Hf Hf O O Hf O O O O O O Hf Hf O Hf Hf O O Hf Hf O O Hf Hf Hf O O O Hf O Hf O Hf Hf O O O O O Hf O O Hf O O O O O O O O O O Hf O O O O O Hf O O Hf O O O Hf O O O O Po O O O Po O O O Ti O O Po O Po Ti O Ti O O Ti", "tags": "011111111000010101011101111100100011001111100111110000000001000010010111211122221121122112212122121221212111221211121122111121211211222121222221111111111111111111111111", "positions_angstrom": [[6.223, 4.49, 6.468], [5.44, 4.301, 9.269], [9.088, 2.199, 10.758], [3.74, 7.2, 12.857], [6.049, 9.552, 13.323], [2.59, 4.696, 9.764], [1.154, 4.972, 9.041], [9.835, 0.554, 12.962], [0.486, 4.588, 15.855], [4.187, 0.811, 5.818], [7.568, 8.087, 5.919], [6.368, 3.982, 7.996], [7.666, 4.291, 5.72], [3.73, 7.201, 11.233], [9.73, 7.758, 7.401], [5.581, 3.128, 12.112], [4.166, 2.169, 8.012], [8.038, 3.753, 13.38], [9.373, 4.705, 7.655], [8.5, 2.988, 12.024], [2.522, 1.647, 12.468], [3.029, 0.484, 11.465], [4.89, 8.663, 6.273], [8.875, 5.085, 13.773], [6.762, 0.159, 12.394], [6.136, 5.612, 9.856], [7.917, 7.339, 10.4], [4.136, 3.592, 12.654], [3.679, 10.112, 8.111], [10.27, 10.38, 7.128], [7.447, 0.119, 9.332], [9.988, 9.17, 8.142], [6.169, 7.696, 6.728], [6.127, 0.39, 8.293], [6.414, 7.178, 9.82], [2.602, 3.239, 12.263], [9.416, 6.224, 5.371], [9.2, 7.764, 5.866], [9.851, 3.425, 10.052], [2.344, 3.374, 10.661], [3.684, 9.895, 12.423], [0.048, 8.248, 11.072], [1.321, 8.941, 10.325], [8.571, 9.499, 8.819], [10.389, 3.931, 8.667], [5.181, 7.728, 10.717], [8.139, 1.581, 9.592], [5.6, 3.238, 10.479], [2.666, 8.118, 10.482], [8.231, 0.223, 13.159], [9.216, 4.729, 6.024], [3.746, 9.859, 6.491], [6.428, 7.874, 8.352], [5.076, 3.48, 5.863], [2.205, 9.547, 5.951], [0.645, 10.102, 5.795], [0.906, 2.618, 6.125], [0.977, 9.071, 8.762], [0.717, 1.18, 5.323], [3.894, 4.588, 8.794], [3.995, 2.358, 6.392], [5.842, 6.102, 6.43], [2.51, 2.918, 6.0], [4.596, 0.791, 8.774], [4.144, 0.881, 10.325], [0.59, 2.769, 7.745], [10.373, 3.712, 5.449], [1.681, 10.429, 10.797], [10.183, 8.895, 5.1], [3.147, 5.744, 10.866], [6.926, 10.187, 10.826], [1.61, 4.178, 13.133], [9.619, 4.888, 21.877], [6.091, 6.083, 18.094], [7.67, 4.928, 18.375], [8.217, 4.31, 16.538], [0.87, 0.753, 22.17], [6.119, 8.662, 23.267], [2.615, 3.415, 23.269], [6.119, 10.136, 21.878], [4.793, 4.809, 15.736], [9.827, 2.313, 19.582], [6.119, 2.163, 21.684], [0.849, 3.454, 19.91], [8.32, 7.876, 13.05], [4.367, 2.118, 23.642], [0.869, 2.124, 23.642], [6.177, 3.312, 17.962], [6.322, 2.018, 19.564], [9.619, 3.417, 23.27], [2.62, 10.138, 21.884], [9.396, 7.475, 19.485], [6.116, 3.414, 23.269], [7.82, 6.221, 20.043], [0.869, 7.372, 23.643], [9.622, 8.666, 23.271], [7.332, 8.574, 14.731], [2.619, 2.166, 21.684], [0.721, 10.268, 16.149], [4.369, 0.752, 22.169], [4.367, 6.0, 22.163], [7.976, 10.181, 18.041], [6.122, 7.412, 21.68], [4.661, 9.129, 20.144], [7.865, 2.119, 23.64], [1.142, 10.21, 18.152], [10.472, 1.721, 13.853], [2.473, 2.258, 19.508], [7.87, 7.369, 23.636], [0.868, 6.005, 22.166], [5.898, 7.546, 19.601], [0.865, 4.566, 23.696], [0.704, 1.841, 17.918], [0.85, 0.734, 20.018], [9.436, 8.123, 15.483], [4.368, 4.56, 23.69], [9.216, 6.055, 15.65], [7.246, 6.728, 15.614], [9.625, 2.168, 21.686], [2.62, 8.664, 23.269], [9.208, 6.307, 17.8], [7.582, 8.604, 19.242], [2.506, 8.742, 14.744], [8.008, 0.893, 19.977], [7.867, 4.561, 23.692], [8.128, 3.455, 19.633], [9.621, 10.138, 21.882], [9.879, 9.256, 18.518], [3.376, 3.557, 18.357], [6.118, 4.885, 21.877], [5.16, 6.675, 16.42], [2.326, 8.608, 18.6], [4.37, 7.367, 23.636], [2.618, 7.415, 21.682], [9.63, 7.418, 21.683], [6.04, 0.399, 18.341], [7.868, 6.0, 22.165], [0.646, 6.531, 19.917], [2.616, 4.888, 21.881], [7.869, 0.75, 22.169], [4.371, 9.808, 23.694], [7.868, 9.81, 23.695], [0.871, 9.814, 23.699], [4.328, 3.174, 16.631], [2.992, 0.629, 18.116], [4.408, 1.396, 20.045], [3.071, 6.475, 16.782], [4.319, 6.257, 20.021], [9.277, 6.819, 11.779], [0.63, 6.762, 14.506], [5.721, 1.98, 15.863], [6.537, 4.173, 12.908], [2.1, 5.388, 14.811], [9.927, 0.97, 11.38], [5.999, 1.594, 12.455], [5.258, 8.144, 15.076], [0.61, 8.857, 14.902], [0.131, 9.695, 13.392], [2.547, 2.816, 15.606], [2.527, 6.565, 18.912], [7.494, 9.825, 16.209], [0.567, 2.335, 15.798], [4.026, 8.769, 13.789], [8.526, 1.629, 17.458], [4.403, 9.923, 18.626], [8.038, 2.686, 14.592], [5.019, 8.344, 17.802], [7.379, 2.562, 16.29]]}, "run_times": ["melt and quench of 2 cells with the learned potential PET-MAD, 64 runs (168 atoms): 2,137 to 4,847 s each on 4 vCPUs (AMD EPYC, Intel Xeon).", "r²SCAN relaxation, 127 runs (168 atoms): 443 to 2,405 s each on 16 vCPUs (AMD EPYC, Intel Xeon).", "HSE06 single point, 4 runs (168 atoms): 873 to 1,854 s each on 16 vCPUs (AMD EPYC, Intel Xeon)."]}